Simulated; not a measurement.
{"formula": "BaAmO3", "space_group": "C2/c", "property": "band gap", "method": {"name": "HSE06, without phonons or spin–orbit coupling", "program": "our DFT code", "known_error": "We have no test on such magnets, and in our tests on four magnetic dioxides of actinides HSE06 missed the measured gap by 0.3 eV on average."}, "notes": ["Whether the gap is direct is judged in the zone of the magnetic cell, which is twice as large as the crystal's primitive cell and folds its bands.", "With americium this gap may depend on the code: in our one test, of its diiodide, VASP's was 0.4 eV narrower than our DFT code's.", "Spin–orbit coupling, which is left out, splits a partly filled f shell, and may change this gap markedly.", "The remaining notes are on the crystal's structure and ground state.", "Nearly all the compounds of Am from which the hull is built are copies of like elements' compounds, so a missing competing phase is likelier than usual.", "A partly filled 5f shell has several states in r²SCAN, and a calculation can end in one that is up to 0.1 eV per atom above the lowest, with another gap and another ranking of the magnetic orders. An order of the 5f electrons can distort a crystal far more here than it really does: in our tests it strained a cubic one by 3.5%. In our tests against measurement, r²SCAN bound trivalent americium too weakly, by about 0.8 eV for each Am atom, and tetravalent by 0.4. So it can make americium divalent where it really isn't.", "r²SCAN puts the filled 5f levels of americium too high and the empty ones too low, so the real gap may be much wider than r²SCAN's, as it was by 1.5 to 2 eV in our tests of three dioxides.", "r²SCAN can choose the wrong magnetic order, or give one to a crystal that really has none."], "caution": "The crystal's structure or ground state is in some doubt; see the notes after the results.", "structure": {"cell": {"a": 10.604, "b": 6.238, "c": 6.153, "beta": 124.82}, "sites": [["Ba", "4e", 0, 0.2446, 0.25], ["Am", "4c", 0.25, 0.25, 0], ["O", "4e", 0, 0.8025, 0.25], ["O", "8f", 0.2274, 0.4524, 0.6927]], "relaxed_in": "r²SCAN", "starting_structure": "a guess, made by putting other elements into another crystal's structure, with its cell estimated from like compounds, by learned potentials and a fit to DFT's volumes"}, "values": {"band_gap_eV": 2.5, "gap_type": "indirect", "least_direct_gap_eV": 2.68, "band_gap_with_spin_orbit_eV": null}, "ground_state": {"method": "r²SCAN", "program": "our DFT code", "energy_above_hull_meV_per_atom": 0, "band_gap_eV": 0.75, "band_gap_with_spin_orbit_eV": 0.74, "magnetic_order": "antiferromagnetic"}, "notes_on_the_results": {"notes": ["HSE06 with spin–orbit coupling isn't set up here for magnets. The change that the coupling makes in r²SCAN would leave a gap of 2.50 eV, but what it does to this partly filled shell there needn't hold in HSE06.", "The remaining notes are on the crystal's structure and ground state.", "The crystal's relaxation began in space group R-3c with 10 atoms in the primitive cell, and didn't keep that symmetry.", "The ground state's moments on americium are the spins alone, without the orbital moments that spin–orbit coupling brings. The real moments on americium, and their order, may be quite different, or they may vanish."]}, "run_times": {"this_property": ["Our DFT code, HSE06 single point with band energies, 2 runs (20 atoms, 24 k-points, bands at 6 k-points, spin-polarised): 4.5 to 16 min each on 16 vCPUs.", "Our DFT code, PBEsol+U single point, 2 runs (20 atoms, 8 k-points, spin-polarised): 29 to 37 s each on 4 vCPUs (Intel Xeon).", "Our DFT code, PBEsol+U search for the lowest filling of the orbitals (20 atoms, 8 k-points, spin-polarised, light settings): 3.0 min on 4 vCPUs (Intel Xeon).", "Together these used 5.8 vCPU-hours."]}}